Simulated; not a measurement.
{"formula": "C8H8Ag2CoN6O11", "space_group": "P-1", "property": "refractive index and optical absorption", "method": {"name": "r²SCAN+rVV10 by independent particles, moved to HSE06's gap, without excitons, local fields, phonons or spin–orbit coupling", "program": "dft", "known_error": "We have no test on magnets, and in our tests on 54 other crystals with direct gaps over 1.2 eV, it missed the refractive index measured below the gap by 3% on average."}, "notes": ["In a magnet one shift for all transitions is crude, and those within an ion's own shell, which colour many such crystals, are missing. Local fields would lower the index and the absorption most for light polarised perpendicular to its layers. In our tests on four layered semiconductors, that index less the one within the layers was 0.2 to 0.6 too high, so a large birefringence may be half the real one, and a small one many times too small or of the wrong sign.", "The onsets share the error of HSE06's gap. In our tests on 44 magnetic insulators of 3d metals, HSE06 missed the measured gap, mostly an edge of absorption, by 0.7 eV on average, and was usually too wide.", "Coordinates of k are in the reciprocal axes of the conventional cell.", "The remaining notes are on the crystal's structure and ground state.", "Without a U, the gap in r²SCAN+rVV10 of a compound with moments on an open d shell can be several times too narrow.", "r²SCAN+rVV10 can choose the wrong magnetic order, or give one to a crystal that really has none."], "values": {"refractive_index_at_long_wavelengths": 1.76, "electronic_permittivity": 3.09, "refractive_index_at_589_nm": 1.79, "refractive_index_at_589_nm_by_polarisation": {"at 25° from a": 1.7, "at 41° from b": 1.75, "at 53° from b": 1.92}, "birefringence_at_long_wavelengths": 0.209, "birefringence_at_589_nm": 0.224, "abbe_number": 32, "onset_of_direct_absorption_at_1_per_μm_eV": 3.51, "onset_above_band_gap_eV": 0.06, "onset_of_direct_absorption_at_10_per_μm_eV": 4.79, "direct_absorption_at_589_nm_per_μm": 0, "efficiency_of_an_ideal_solar_cell_0.5_μm_thick_by_direct_absorption_percent": 0.7}, "structure": {"cell": {"a": 6.119, "b": 8.637, "c": 14.129, "alpha": 75.15, "beta": 90.24, "gamma": 89.2}, "sites": [["Ag", "2i", 0.123, 0.0676, 0.3946], ["Ag", "2i", 0.2012, 0.4886, 0.7599], ["Co", "2i", 0.0353, 0.9447, 0.1439], ["C", "2i", 0.167, 0.2711, 0.0701], ["C", "2i", 0.1835, 0.2451, 0.1766], ["C", "2i", 0.2093, 0.3989, 0.9905], ["C", "2i", 0.2847, 0.5604, 0.9883], ["C", "2i", 0.3704, 0.4783, 0.3868], ["C", "2i", 0.3815, 0.1602, 0.5866], ["C", "2i", 0.4652, 0.7845, 0.4959], ["C", "2i", 0.4723, 0.6548, 0.5787], ["O", "2i", 0.0328, 0.755, 0.2655], ["O", "2i", 0.1359, 0.1057, 0.2257], ["O", "2i", 0.1883, 0.4755, 0.4352], ["O", "2i", 0.1997, 0.2367, 0.5802], ["O", "2i", 0.2389, 0.3583, 0.2123], ["O", "2i", 0.2889, 0.9852, 0.8297], ["O", "2i", 0.3124, 0.6615, 0.911], ["O", "2i", 0.3221, 0.5873, 0.0741], ["O", "2i", 0.3503, 0.8813, 0.1122], ["O", "2i", 0.4105, 0.5906, 0.3156], ["O", "2i", 0.4384, 0.0439, 0.6546], ["N", "2i", 0.0867, 0.2026, 0.9381], ["N", "2i", 0.0893, 0.153, 0.0348], ["N", "2i", 0.1596, 0.3511, 0.9095], ["N", "2i", 0.1696, 0.7866, 0.5795], ["N", "2i", 0.2749, 0.8617, 0.4991], ["N", "2i", 0.2856, 0.6614, 0.6282], ["H", "2i", 0.0446, 0.2355, 0.6745], ["H", "2i", 0.1767, 0.7028, 0.2856], ["H", "2i", 0.1826, 0.3763, 0.4949], ["H", "2i", 0.2878, 0.4869, 0.1369], ["H", "2i", 0.306, 0.8698, 0.859], ["H", "2i", 0.3318, 1.0053, 0.7585], ["H", "2i", 0.3761, 0.7748, 0.1032], ["H", "2i", 0.4868, 0.9242, 0.1313]], "relaxed_in": "r²SCAN+rVV10", "starting_structure": "a measured one from the Crystallography Open Database"}, "ground_state": {"method": "r²SCAN+rVV10", "program": "dft", "energy_above_hull_meV_per_atom": 182, "magnetic_order": "antiferromagnetic"}, "notes_on_the_results": {"notes": ["Every transition is moved up by 1.69 eV, which makes the least direct gap 3.48 eV, as in HSE06. The band gap in HSE06 is 3.45 eV, and without phonons nothing is absorbed between the two.", "The transition across r²SCAN+rVV10's least direct gap, at the zone-boundary point k = (0, 0.5, 0.5), is forbidden or nearly so: its Kane energy 2|p|²/m is under 0.01 eV. No transition at that point up to 3.0 eV higher has a mean Kane energy of 1 eV.", "Some polarisation reaches 1 per μm at 3.49 eV, and each has done so by 4.49 eV. But they don't all reach it at once until 4.66 eV.", "Up to 10 eV, the mean ε₂, smoothed by 0.1 eV, has peaks of 0.61 at 4.9 eV, 3.2 at 6.8 eV and 2.3 at 7.6 eV."]}, "run_times": {"this_property": ["HSE06 single point with band energies (72 atoms, 12 k-points, bands at 4 k-points, spin-polarised): 4.4 min on 32 vCPUs (Intel Xeon).", "r²SCAN+rVV10 single point with independent-particle optics (72 atoms, 64 k-points, 375 bands, k·p interpolation between the k-points, spin-polarised): 6.9 min on 16 vCPUs (AMD EPYC).", "r²SCAN+rVV10 single point with independent-particle optics (72 atoms, 64 k-points, 1 k-point for the optics, 103 empty bands, spin-polarised): 13 min on 16 vCPUs (AMD EPYC).", "Together these used 7.6 vCPU-hours."]}}